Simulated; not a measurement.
{"formula": "SnS", "space_group": "Cmcm", "property": "quasiparticle band gap", "method": {"name": "G₀W₀ from HSE06, without phonons or spin–orbit coupling, but for the values that name the coupling", "program": "dft", "known_error": "In our tests on six crystals whose gaps in r²SCAN are too narrow to start from, G₀W₀ from HSE06 without spin–orbit coupling was 0.1 to 0.5 eV wider than the measured gap."}, "notes": ["For the gap with spin–orbit coupling, each band edge is moved as the coupling moves it in r²SCAN.", "The DFT code gives the quasiparticle levels, and our own scripts extrapolate them in plane waves and k-points and interpolate them onto a denser mesh of k-points.", "Coordinates of k are in the reciprocal axes of the conventional cell.", "The remaining notes are on the crystal's structure and ground state.", "A real form can lie above another if it is made at high pressure or temperature. DFT can also misrank two forms, as r²SCAN puts rutile above anatase, and hcp Co above bcc."], "structure": {"cell": {"a": 4.062, "b": 11.565, "c": 4.063}, "sites": [["Sn", "4c", 0, 0.1251, 0.25], ["S", "4c", 0, 0.3476, 0.25]], "relaxed_in": "r²SCAN+rVV10", "starting_structure": "a calculated one from the Materials Project"}, "values": {"band_gap_eV": 0.77, "gap_type": "indirect", "valence_top_at": "near k = (0.42, 1, 0)", "conduction_bottom_at": "zone-boundary point k = (0, 1, 0)", "least_direct_gap_eV": 1.23, "least_direct_gap_at": "near k = (0, 1, 0.32)", "numerical_error_eV": 0.06, "quasiparticle_weight_at_valence_top": 0.79, "quasiparticle_weight_at_conduction_bottom": 0.8, "gap_between_the_same_states_in_HSE06_eV": 0.54, "gap_between_the_same_states_with_bare_exchange_eV": 4.0, "band_gap_with_spin_orbit_eV": 0.75, "least_direct_gap_with_spin_orbit_eV": 1.19}, "measured": ["Measured on SnS (Pnma): band gap 1.1 eV.", "Measured on SnS (orthorhombic, distorted NaCl): band gap 1.09 eV (300 K, direct).", "Measured on SnS (phase not stated): band gap 1.1 eV (indirect, bulk).", "Measured on SnS (orthorhombic alpha, Pnma): smallest direct gap 1.5 eV.", "Measured on SnS (orthorhombic, Pnma): smallest direct gap 1.3 eV (approximate).", "Measured on SnS (orthorhombic, Pnma): smallest direct gap 1.3 eV."], "ground_state": {"method": "r²SCAN+rVV10", "program": "dft", "energy_above_hull_meV_per_atom": 23, "band_gap_eV": 0.3, "band_gap_with_spin_orbit_eV": 0.28, "magnetic_order": "none"}, "notes_on_the_results": {"notes": ["On 144 k-points, with the screening and the empty bands cut off at 100 eV, G₀W₀'s gap is an unconverged 0.62 eV. Extrapolating the mesh, from 75 and 144 points, changes that by 0.00 eV. Extrapolating the basis, by runs with harder PAW files and cutoffs of up to 400 eV on a coarser mesh, and by a remainder that is fitted to higher cutoffs in small cells, changes it by +0.16 eV. An edge lies between the mesh's points, where the correction is interpolated. The numerical error is about ±0.06 eV, mostly from the basis.", "Spin–orbit coupling changes r²SCAN's gap by under 0.02 eV.", "The remaining notes are on the crystal's structure and ground state.", "The crystal lies 23 meV per atom above another structure of this formula, a measured one (COD 8104281) in space group Pnma."]}, "run_times": {"this_property": ["G₀W₀@HSE06 quasiparticle energies with their ground state, 2 runs (4 atoms, 237 bands, 100 eV screening cutoff): 9 s (9 k-points) and 29 s (75 k-points) on 4 vCPUs (AMD EPYC).", "G₀W₀@HSE06 quasiparticle energies with their ground state, 4 runs (4 atoms): from 12 s (9 k-points, 487 bands, 165 eV screening cutoff) to 38 s (9 k-points, 1,762 bands, 400 eV screening cutoff) on 16 vCPUs (AMD EPYC), summing to 89 s.", "r²SCAN+rVV10 single point with band energies, 2 runs (4 atoms, 240 k-points): 6 s (bands at 46 k-points) and 6 s (bands at 3 k-points) on 4 vCPUs (AMD EPYC).", "r²SCAN single point, 2 runs (4 atoms): 3 s (120 k-points) and 7 s (400 k-points) on 4 vCPUs (AMD EPYC).", "r²SCAN single point with band energies, 5 runs (4 atoms, 240 k-points): from 5 s (bands at 10 k-points) to 8 s (bands at 239 k-points) on 4 vCPUs (AMD EPYC), summing to 31 s.", "r²SCAN+SOC single point with band energies (4 atoms, 160 k-points, with a search for the band edges over many further k-points): 7 s on 16 vCPUs (AMD EPYC).", "Together these used 32 vCPU-minutes."]}}